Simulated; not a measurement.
{"formula": "Ba4GaBr3", "space_group": "P2/c", "property": "orbital make-up of the electronic states", "method": {"name": "r²SCAN+rVV10, with Löwdin's projections of the states", "program": "our DFT code", "known_error": "In our tests on 61 crystals, our DFT code and VASP agreed within 0.05 eV on a centre and 1 point on a share nine times in ten, but another choice of orbitals often changes a share by 10 to 60% of itself, and typically moves a centre by 0.1 eV, or by 0.3 for an early metal's d and 0.7 for a metal's p."}, "notes": ["Our DFT code projects the states on free atoms' orbitals, made orthogonal by Löwdin's method, and our own script averages over energy, so counts and shares are approximate.", "A shell's centre is the mean energy of the middle 80% of its filled states, over all its element's atoms, and its marks are the means around their 10% and 90% points. Its count includes its share of the bonds, so a formally empty shell has one too.", "Energies are from the Fermi level, and states are counted down to −17 eV. A shell may have gaps between its marks, so its centre is a mean and needn't be a level. Weight in a distant band can pull a mark far out, and the centre too.", "Densities of states are of both spins, and are converged to about 5%, except beside narrow peaks and in dips. Those at the Fermi level are averaged over about 0.1 eV, so beside a steep edge they take in its tail.", "The rest of the states lies in shells that aren't named, such as most elements' outer s, or in no orbital, as between the atoms. Most metals' empty p shells aren't projected on, so their neighbours' counts and shares take in part of that weight.", "The empty d shell of Ba is projected on for the shares, and not for the counts.", "The d shell of Ba is wide enough to take in part of the neighbours' states, so its weight at the Fermi level can be too high.", "These states are calculated without spin–orbit coupling, which would split Ba 5p and Br 4p.", "The remaining notes are on the crystal's structure and ground state.", "Without a U, r²SCAN+rVV10 can turn an insulating oxide or halide with moments into a metal."], "caution": "The crystal's structure or ground state is in some doubt; see the notes after the results.", "structure": {"cell": {"a": 8.156, "b": 9.542, "c": 8.297, "beta": 109.01}, "sites": [["Ba", "4g", 0.2425, 0.1157, 0.004], ["Ba", "4g", 0.2375, 0.3681, 0.4858], ["Ga", "2e", 0, 0.1324, 0.25], ["Br", "2e", 0, 0.6253, 0.25], ["Br", "2f", 0.5, 0.3864, 0.25], ["Br", "2f", 0.5, 0.8577, 0.25]], "relaxed_in": "r²SCAN+rVV10", "starting_structure": "a calculated one from the Alexandria database"}, "values": {"filled_shells": {"Ba 5p": {"electrons_per_atom": 5.9, "centre_eV": -14.65, "lower_mark_eV": -14.9, "upper_mark_eV": -14.3}, "Ga 4s": {"electrons_per_atom": 1.7, "centre_eV": -5.1, "lower_mark_eV": -6.0, "upper_mark_eV": -4.9}, "Ga 4p": {"electrons_per_atom": 3.7, "centre_eV": -0.5, "lower_mark_eV": -2.8, "upper_mark_eV": -0.2}, "Br 4p": {"electrons_per_atom": 5.8, "centre_eV": -5.92, "lower_mark_eV": -6.3, "upper_mark_eV": -5.6}}, "states_at_the_fermi_level_per_eV_per_atom": 0.49, "mean_states_per_eV_per_atom_in_ranges_from_the_fermi_level": {"−1.5 to 0 eV": 0.5, "−0.3 to 0 eV": 0.69, "0 to 0.3 eV": 0.41, "0 to 1.5 eV": 0.65}, "shares_at_the_fermi_level_percent": {"Ba 5d": 62, "Ga 4p": 29, "Br 4p": 2, "the rest": 7}, "states_at_the_fermi_level_per_eV_per_atom_of_its_element": {"Ba 5d": 0.61, "Ga 4s": 0.006, "Ga 4p": 1.15, "Br 4p": 0.024}}, "ground_state": {"method": "r²SCAN+rVV10", "program": "our DFT code", "energy_above_hull_meV_per_atom": 26, "magnetic_order": "ferromagnetic", "kind_of_order_is_decided_in_this_method": false}, "notes_on_the_results": {"notes": ["Within 1.5 eV of the Fermi level the density of states, per eV and atom and averaged over about 0.1 eV, is highest (1.03) at −0.45 eV. It stays above half of that from −0.88 to −0.03 eV. Unaveraged, it is under 0.002, as in a gap or a very light band, from about −4.83 to −0.98 eV.", "The remaining notes are on the crystal's structure and ground state.", "The magnetic order is undecided, since the lowest states are too close to rank with confidence. DFT often gives a metal weak moments that the real one lacks, so this one's may not be real."]}, "run_times": {"this_property": ["Our DFT code, r²SCAN+rVV10 single point with density of states, 4 runs (16 atoms, 567-point k-mesh for the density of states, spin-polarised): from 4.0 min (100 k-points) to 8.0 min (294 k-points) on 16 vCPUs (Intel Xeon), summing to 23 min.", "Of these, the runs added for the analysis of the shells (methods run: r²SCAN+rVV10) used 3.2 vCPU-hours.", "Of these, the runs added for the analysis of the Fermi level (methods run: r²SCAN+rVV10) used 2.9 vCPU-hours.", "A calculation may also rest on runs that weren't added for it."]}}